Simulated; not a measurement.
{"material": "amorphous Si₄₇H₂₉N₁₈C₆ at 2.487 g/cm³", "nominal_atomic_percent": {"C": 6.0, "H": 29.0, "N": 18.0, "Si": 47.0}, "how_its_cells_were_made": "Learned potentials (NEPs) cooled 6 melts of about 126 atoms (starting temperature 3100 to 3600 K) at 6.7 to 28 K/ps, at the stated density. Of several coolings of each, the amorphous one of lowest energy was annealed by the learned potential PET-MAD. The amorphous ones were 6 from NEP89. VASP, in r²SCAN+rVV10 without spin, then relaxed each glass's atoms at 0 K. Springs hindered gas molecules from forming while it was hot. The density is an input. So fast a quench leaves far more dangling bonds than a real film has, and the composition may really crystallise or unmix.", "remarks": ["Some of these results are doubtful; see the notes after them."], "cell": "Number 6 of 6. One cell's values scatter about the glass's.", "atoms_in_the_cell": {"C": 7, "H": 37, "N": 23, "Si": 60}, "structure": {"method": "A learned potential's quench, last relaxed in r²SCAN+rVV10 by our DFT code.", "cubic_cell_side_angstrom": 11.243, "positions_angstrom": {"C": [[1.94, 1.92, 9.24], [1.78, 4.09, 6.62], [2.36, 1.22, 5.13], [0.75, 9.92, 6.6], [0.54, 3.24, 6.89], [5.15, 1.52, 10.14], [2.33, 5.03, 3.66]], "H": [[0.92, 1.61, 9.03], [7.48, 9.49, 4.24], [2.4, 1.11, 9.78], [1.39, 5.1, 6.46], [1.55, 10.17, 7.29], [1.3, 0.63, 0.15], [5.56, 1.5, 11.16], [3.9, 11.2, 8.2], [0.0, 3.69, 7.72], [5.72, 0.81, 9.54], [11.03, 10.98, 9.01], [2.47, 0.31, 5.72], [9.12, 10.61, 4.96], [1.17, 9.58, 5.65], [1.95, 9.3, 1.71], [0.6, 6.31, 5.42], [8.79, 0.65, 6.71], [10.41, 1.78, 8.86], [4.81, 1.55, 2.26], [0.78, 2.23, 7.23], [2.04, 1.99, 5.82], [6.82, 2.03, 3.52], [1.86, 7.47, 7.58], [6.01, 8.73, 4.14], [0.15, 9.11, 7.03], [9.38, 9.91, 6.35], [0.12, 10.79, 6.45], [6.94, 4.07, 3.71], [7.83, 0.7, 9.16], [2.87, 10.04, 4.18], [2.24, 3.86, 5.66], [4.12, 1.19, 10.19], [8.08, 5.2, 8.6], [7.48, 0.38, 4.74], [6.77, 3.38, 8.95], [5.39, 6.81, 0.24], [2.48, 2.02, 8.3]], "N": [[4.12, 8.81, 7.18], [6.51, 1.79, 6.65], [2.99, 3.09, 0.45], [6.39, 7.34, 6.49], [4.96, 5.92, 4.58], [4.0, 5.93, 7.15], [5.3, 4.41, 10.74], [4.52, 3.4, 7.87], [2.8, 7.54, 5.15], [2.58, 4.81, 9.39], [8.92, 3.07, 5.9], [3.88, 1.55, 2.68], [4.94, 0.32, 4.83], [2.18, 0.47, 0.66], [5.11, 8.8, 4.65], [1.29, 2.33, 2.67], [10.84, 4.11, 4.2], [6.59, 4.57, 6.37], [4.78, 4.25, 2.38], [10.84, 1.4, 4.81], [0.41, 3.64, 11.07], [6.62, 10.14, 6.55], [4.56, 3.18, 4.98]], "Si": [[0.3, 8.05, 3.03], [6.64, 6.98, 2.21], [10.6, 2.97, 5.46], [10.25, 11.03, 0.9], [8.1, 7.32, 0.4], [1.95, 3.44, 10.31], [7.11, 7.32, 9.55], [8.04, 8.39, 3.42], [1.61, 6.56, 4.36], [3.96, 1.67, 4.41], [3.18, 4.51, 7.77], [4.31, 10.24, 3.93], [0.44, 7.1, 0.87], [4.06, 4.56, 3.94], [6.68, 10.01, 0.71], [5.59, 8.83, 6.34], [2.59, 1.86, 1.59], [9.79, 7.27, 4.32], [3.12, 7.44, 6.83], [9.17, 3.56, 1.87], [8.15, 1.68, 2.95], [3.97, 4.4, 0.89], [7.89, 7.45, 7.41], [0.94, 4.04, 3.06], [6.09, 9.41, 9.81], [6.39, 0.36, 5.7], [5.27, 6.16, 10.14], [9.23, 2.66, 8.95], [8.26, 4.66, 5.78], [4.68, 9.91, 1.72], [5.51, 5.91, 6.22], [9.71, 0.34, 4.03], [5.37, 3.17, 9.38], [10.7, 2.31, 0.49], [9.69, 6.42, 6.54], [2.72, 6.34, 0.96], [8.81, 9.21, 1.43], [11.2, 4.82, 1.06], [4.39, 7.63, 1.88], [1.01, 1.07, 3.9], [0.05, 8.07, 9.93], [4.02, 9.77, 8.61], [8.1, 10.48, 9.27], [8.03, 0.56, 0.99], [8.21, 1.98, 7.02], [9.39, 5.05, 3.73], [4.16, 7.37, 4.11], [10.3, 10.16, 10.02], [7.04, 4.19, 0.32], [11.18, 6.31, 8.34], [9.49, 4.94, 9.1], [2.33, 8.79, 9.87], [6.46, 4.7, 2.47], [2.69, 10.06, 0.65], [8.21, 9.68, 7.2], [0.13, 10.42, 2.83], [8.3, 2.42, 11.01], [9.04, 5.32, 0.06], [5.53, 3.19, 6.45], [3.04, 6.47, 9.96]]}}, "density": {"method": "It's an input.", "g_per_cm3": 2.49}, "pressure": {"method": "The static pressure at that density, in r²SCAN+rVV10 by our DFT code.", "known_error": "It was within 1.5 GPa of VASP's in 19 films. It depends on the quench, and isn't a prediction of a deposited film's stress.", "gpa": 7.4}, "thermal_conductivity": {"method": "Calculated by the harmonic theory of Allen and Feldman, in r²SCAN+rVV10 without spin, by our plane-wave PAW DFT code. That relaxed the cell's atoms again at its volume, to 0.003 eV/Å, and found its force constants by perturbation theory, at 500 eV and the k-point (¼, ¼, ¼). They were interpolated to 4×4×4 wavevectors, with the long-ranged forces of the Born charges. A mode's diffusivity sums its couplings to the others by the heat flux, and we gave that sum's delta function a Gaussian's standard deviation of 1.4 meV, which is four spacings of the lower half of the modes. The modes have Bose–Einstein statistics, and the structure is frozen at every temperature. Anharmonicity, the long free paths of sound waves, any electrons' heat and a film's interfaces are left out.", "known_error": "It failed its check, and can read far too low. For 17 films of silicon nitride, silicon and carbon at room temperature, it gave a median 0.7 of the measured value, and 0.4 to 1.0 for eight in ten. It told them apart no better than one constant does. Hydrogenated silicon came out at a third of the measured value, and a bulk diamond-like carbon at under a tenth. Three carbon films read 0.8 to 1.5 at room temperature, and 0.4 to 0.9 at 100 K.", "cautions": ["Some of these results are doubtful; see the notes after them."], "at_300_k_w_per_m_k": 0.754, "along_x_y_and_z_at_300_k_w_per_m_k": [0.719, 0.787, 0.756], "by_temperature_w_per_m_k": {"100 K": 0.387, "150 K": 0.539, "200 K": 0.639, "250 K": 0.707, "300 K": 0.754, "400 K": 0.813, "500 K": 0.846, "600 K": 0.866}, "notes_on_the_results": {"cautions": ["In this cell, halving or doubling the Gaussian changes the value at 100 K by 12%."]}}, "dielectric_response": {"method": "Perturbation theory in r²SCAN+rVV10 by our DFT code, on a shifted 2×2×2 mesh, with the ions' part from the harmonic modes at Γ. One soft mode can dominate that part in a cell.", "known_error": "These weren't checked against measurements, and defect levels in a quenched cell's gap can inflate them. In 16 cells the electronic constant was a median 7% above that of a method in VASP, and the static one 11%.", "electronic_dielectric_constant": 9.89, "static_dielectric_constant": 13.1, "mean_born_charges_e": {"C": -1.25, "H": -0.22, "N": -2.95, "Si": 1.42}}, "notes_on_the_results": {"remarks": ["The cells together hold free molecules, which a real film might lose: 2 CH4."]}, "run_times": ["r²SCAN+rVV10 relaxation, perturbation theory with a field and Allen–Feldman sums in our DFT code (127 atoms): 841 s on 16 vCPUs (AMD EPYC)."]}